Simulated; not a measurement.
{"formula": "MnCo6In5", "space_group": "Cmmm", "property": "relaxed structure and formation energy", "method": {"name": "r²SCAN", "program": "dft", "known_error": "On magnetic metals in our tests, it missed measured formation enthalpies by 0.08 eV per atom and volumes by 2% on average. Its competing phases and elements may have used any of our builds. Put on one zero, their energies agreed within 0.13 meV per atom in nine of ten, but about one magnetic run in fifty ended in another state."}, "notes": ["A learned potential took the relaxation's first steps, and DFT finished it. No distortion of lower symmetry was looked for, except any that an order of spins or orbitals brings, so the crystal may be unstable against one.", "The hull is built from a list of measured and predicted phases of these elements, in the same method. Most of those were relaxed by a learned potential and then loosely by DFT, which in a few left the potential's cell as it was.", "In our tests the cohesive energies of 22 transition metals missed by 0.4 eV per atom on average, and a compound carries its elements' errors in proportion.", "The states at the Fermi level are averaged over about 0.1 eV.", "A label such as Co1 counts that element's sites, in the structure's order.", "Our list of phases has no other structure of this formula, so none was compared.", "r²SCAN puts the magnetic metals Cr, Fe and Co too low in energy beside many of their compounds, so one that has been made can seem unstable, most of all where that element is among its competing phases. In our tests, the formation energies of CoSb, Co₂P, Zr₂Co, HfCo₂, FeGe, FeSi and Cr₃Si lay about 0.1 to 0.2 eV per atom above measured ones, but those of Pt's alloys with Cr or Fe (CrPt₃, FePt, FePt₃ and Fe₃Pt) lay about as far below.", "r²SCAN can give a metal moments that are too large, or that the real one lacks, and can choose the wrong order."], "caution": "Some of these results are doubtful; see the notes after them.", "structure": {"cell": {"a": 4.405, "b": 13.22, "c": 6.101}, "sites": [["Mn", "2a", 0, 0, 0], ["Co", "4l", 0, 0.5, 0.2499], ["Co", "8n", 0, 0.1658, 0.2439], ["In", "2d", 0, 0, 0.5], ["In", "4i", 0, 0.34, 0], ["In", "4j", 0, 0.3334, 0.5]], "relaxed_in": "r²SCAN", "before_relaxation": {"source": "a guess, made by putting other elements into a known structure and scaling its cell", "space_group": "Cmmm", "cell": {"a": 4.289, "b": 12.875, "c": 6.099}, "sites": [["Mn", "2a", 0, 0, 0], ["Co", "4l", 0, 0.5, 0.2483], ["Co", "8n", 0, 0.1657, 0.2469], ["In", "2d", 0, 0, 0.5], ["In", "4i", 0, 0.3371, 0], ["In", "4j", 0, 0.333, 0.5]]}}, "values": {"formation_energy_eV_per_atom": 0.135, "energy_above_hull_meV_per_atom": 179, "cohesive_energy_eV_per_atom": 3.5, "band_gap_eV": 0.0, "states_at_fermi_level_per_eV_per_atom": 0.49, "unenhanced_sommerfeld_coefficient_mJ_per_K2_per_mol_of_atoms": 1.15, "density_g_per_cm3": 9.19, "volume_Å3_per_atom": 14.8, "magnetic_order": "antiferromagnetic", "kind_of_order_is_decided_in_this_method": false, "net_moment_μB_per_formula_unit": 0.0, "dimensions_of_bonding": 3, "is_polar": false, "nearest_neighbours_Å": {"Co–In": 2.61, "Mn–Co": 2.65}, "neighbours": {"Mn": "8 Co (4 at 2.65 and 4 at 2.68 Å) and 6 In at 3.05 Å", "Co1": "6 In (2 at 2.61 and 4 at 2.68 Å), 2 Mn at 2.68 Å and 6 Co (2 at 3.05 and 4 at 3.11 Å)", "Co2": "1 Mn at 2.65 Å, 7 In at 2.66 to 2.74 Å and 6 Co at 2.98 to 3.13 Å", "In1": "8 Co (4 at 2.68 and 4 at 2.69 Å), 2 Mn at 3.05 Å and 4 In at 3.11 Å", "In2": "8 Co (2 at 2.61, 4 at 2.66 and 2 at 2.74 Å), 2 In at 3.05 Å and 2 Mn at 3.05 Å", "In3": "8 Co (2 at 2.68, 4 at 2.70 and 2 at 2.71 Å) and 6 In (2 at 3.05, 2 at 3.11 and 2 at 3.12 Å)"}, "lowest_mixture_of_other_formulas": [{"formula": "CoIn3", "space_group": "P4_2/mnm", "share_of_atoms": 0.556, "formation_energy_eV_per_atom": -0.011, "structure_is_from": "the Materials Project"}, {"formula": "MnCo2", "space_group": "Cmmm", "share_of_atoms": 0.25, "formation_energy_eV_per_atom": -0.151, "structure_is_from": "our own calculations"}, {"formula": "Co", "share_of_atoms": 0.194}], "energy_above_that_mixture_meV_per_atom": 179}, "notes_on_the_results": {"notes": ["The formation energy is relative to antiferromagnetic δ-Mn (lower in r²SCAN than its usual form), ferromagnetic fcc Co (lower in r²SCAN than its usual form) and tetragonal In.", "The magnetic order is undecided, since the lowest states are too close to rank with confidence."]}, "run_times": {"relaxation_and_ground_state": ["The learned potential PET-OMat, first guess at the structure, which DFT may not use (12 atoms): 14 s on 4 vCPUs (AMD EPYC).", "r²SCAN single point, 13 runs (12 atoms, spin-polarised): from 27 s (48 k-points) to 2.6 min (192 k-points, light settings) on 4 vCPUs (Intel Xeon), summing to 16 min.", "r²SCAN single point, 27 runs (spin-polarised): from 10 s (24 atoms, 96 k-points, light settings) to 70 s (12 atoms, 192 k-points, light settings) on 16 vCPUs, summing to 10 min.", "r²SCAN relaxation, 6 runs (spin-polarised): from 23 s (12 atoms, 216 k-points, 5 steps) to 53 s (12 atoms, 216 k-points, 6 steps) on 16 vCPUs, summing to 3.6 min.", "r²SCAN single point with band energies (24 atoms, 288 k-points, bands at 118 k-points, spin-polarised): 2.4 min on 16 vCPUs (Intel Xeon).", "Together these used 5.4 vCPU-hours."]}}